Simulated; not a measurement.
{"material": "amorphous SiO₂/largely crystalline HfO₂ with an oxide layer of 75% Zr and 25% Na", "family": "dipole layers between amorphous silica and largely crystalline hafnia", "design": {"dopant": "Zr", "codopant": "Na", "share": 25}, "added_cations_1e14_per_cm2": {"Na": 1.81, "Zr": 5.44}, "method": "Learned potentials made this structure. NEP89 quenched the two films, and PET-MAD relaxed them, and then, with every mass set to 25 u, melted the middle of the stack at 5000 K, held it at 3200 K for 4.5 ps, cooled it to 1400 K in 9 ps and then to 100 K, and relaxed it. r²SCAN at 500 eV (PAW, Γ point, dipole correction) then relaxed it for up to 12 steps, towards 0.12 eV/Å. Atoms tagged 0 stayed where the potentials put them, and those tagged 2 moved as one body. The undoped stacks' and crystalline oxides' values were calculated beforehand in the DFT code, with the same PAW files. A threshold shift is the vacuum step of a blank, which is the same stack with a layer of HfO₂, less this stack's.", "check_against_measurements": "This method missed its check: for six elements, differences between mean shifts were 0.32 V off, where 0.25 was allowed and predicting no change gives 0.44. That supports a large change's direction, and not its size. The other quantities are unchecked. No measured shift was compared for Na. No measured shift was compared for Zr.", "limits": "There is no silicon channel, gate metal or fixed charge, and the layer was put at the interface by hand. The potentials have no explicit long-range electrostatics. PET-MAD's energies favour large dipoles more than r²SCAN's do, so it probably exaggerates differences between layers. The slab's free faces can set its gap. The melt's height is fixed by an assumed volume for each oxide, which the added thickness mostly repeats.", "note": "This is one small glass. Its step scatters from glass to glass by 0.6 to 1.2 V, depending on the layer, so only the mean of many is a prediction. A state's shares are as the DFT code divides it among the atoms, and another division would give other shares.", "zero_of_the_shifts": "The blank only adds HfO₂ to HfO₂, which should shift nothing, yet its vacuum step lies 0.26 ± 0.05 V from that of the stack with no layer, for an unknown cause. So the zero of these shifts is unsure by about that much, and those from the blank were mostly more negative than the measured ones.", "threshold_shift_of_all_cells_V": {"mean": -0.462, "standard_error": 0.076, "cells": 128, "mean_from_the_stack_with_no_layer": -0.198}, "r2SCAN": {"vacuum_step_hafnia_less_silica_eV": -1.125, "slab_gap_eV": 4.327, "highest_filled_state_shares": {"O": 0.96, "Si": 0.0, "Hf": 0.04, "Zr": 0.0, "Na": 0.0}, "lowest_empty_state_shares": {"O": 0.39, "Si": 0.01, "Hf": 0.21, "Zr": 0.39, "Na": 0.0}, "threshold_shift_V": -0.493, "largest_force_left_eV_per_angstrom": 0.103, "dopants": {"Na": {"effective_coordination_number": 3.63, "oxygen_bond_angstrom": 2.352, "share_of_its_oxygens_on_Si": 0.5, "share_of_its_oxygens_on_Hf": 0.38}, "Zr": {"effective_coordination_number": 5.04, "oxygen_bond_angstrom": 2.064, "share_of_its_oxygens_on_Si": 0.56, "share_of_its_oxygens_on_Hf": 0.36}}, "Si_O_Si_bridges": 41, "oxygens_on_one_Si": 14, "O_O_bonds": 0}, "structure_from_the_learned_potentials": {"cell_angstrom": [10.5, 10.5, 29.0], "elements": "O O O O O O Si Si O Si Si O Si Si O O O Si O O O O O Si O Si O O O O O O Si O O Si Si Si O Si O O O O Si O O O Si O O Si Si Si O Si O O O Si O Si O O O Si O O O Si O O O Hf O Hf O O Hf O O O O O Hf Hf O O O O O O Hf O Hf O O O O Hf O O O O O O Hf Hf Hf Hf O O Hf O O O Hf Hf O O O Hf O O O Hf Hf Hf O Hf O O O Hf Hf O O Hf O O O O O Hf O O O Zr O Zr Zr O O O O Zr O Zr O Na O O Zr Na O", "tags": "010010110101110000001111100001100101110110010101000011100010001111111111211221122212122212112112111122211112121122222122212122222121121112112111111111111111111111111", "positions_angstrom": [[6.141, 8.973, 7.456], [9.14, 6.305, 11.428], [9.391, 1.949, 9.216], [10.166, 5.298, 6.41], [0.611, 7.713, 10.032], [6.963, 2.756, 8.568], [8.37, 3.223, 9.352], [9.646, 8.549, 16.091], [1.742, 6.793, 5.638], [4.402, 8.73, 10.617], [8.683, 5.002, 7.016], [8.743, 0.367, 11.203], [8.079, 5.084, 11.658], [3.939, 4.913, 14.313], [5.403, 3.307, 6.61], [3.148, 7.397, 7.814], [1.824, 9.548, 8.139], [3.17, 6.574, 6.41], [3.683, 3.306, 8.588], [4.172, 9.455, 9.205], [3.069, 8.506, 11.481], [2.995, 5.18, 13.002], [0.546, 7.756, 12.661], [3.588, 3.427, 10.265], [5.104, 7.334, 10.265], [0.199, 6.823, 6.16], [8.494, 9.266, 6.732], [4.538, 7.1, 5.681], [6.724, 8.22, 5.16], [4.376, 2.385, 11.289], [4.876, 3.524, 13.852], [7.877, 6.436, 6.794], [0.592, 8.653, 8.726], [4.186, 4.878, 10.653], [10.077, 9.801, 9.209], [9.023, 0.413, 9.638], [0.169, 6.88, 11.352], [9.227, 0.824, 15.079], [7.638, 0.006, 8.97], [5.5, 9.958, 13.043], [4.812, 0.882, 13.459], [3.407, 5.007, 6.661], [8.854, 4.558, 8.589], [1.126, 5.603, 11.302], [5.357, 8.448, 6.099], [8.459, 3.672, 10.905], [4.016, 9.436, 6.441], [8.012, 1.818, 15.365], [8.147, 7.855, 5.95], [7.968, 3.675, 6.33], [6.979, 1.038, 6.623], [7.304, 10.127, 7.443], [4.148, 2.242, 12.92], [5.375, 5.784, 10.063], [8.829, 9.751, 15.393], [4.506, 4.257, 7.577], [0.11, 7.644, 7.562], [5.345, 5.358, 8.49], [6.606, 8.472, 16.37], [3.329, 9.028, 7.889], [9.567, 7.525, 5.182], [6.842, 2.643, 6.958], [7.21, 2.082, 12.739], [1.89, 10.056, 13.978], [4.715, 8.808, 13.884], [8.05, 0.731, 12.61], [6.726, 5.501, 10.872], [0.66, 3.899, 13.298], [5.364, 9.705, 11.455], [1.726, 4.42, 12.193], [3.589, 9.433, 16.429], [2.094, 3.388, 10.926], [10.483, 3.528, 23.838], [3.491, 9.172, 18.527], [1.703, 7.899, 18.101], [10.481, 10.218, 22.312], [5.231, 9.1, 22.025], [6.986, 5.268, 20.123], [5.175, 6.542, 19.624], [5.23, 6.378, 21.826], [5.232, 3.848, 22.016], [6.979, 3.529, 23.835], [3.528, 2.503, 20.013], [8.731, 9.103, 22.019], [5.288, 1.286, 19.693], [6.981, 4.967, 22.306], [10.484, 6.334, 23.778], [10.479, 1.085, 23.789], [6.959, 2.512, 19.842], [1.73, 9.098, 22.021], [0.004, 5.212, 20.083], [3.456, 5.196, 20.131], [1.73, 7.626, 23.409], [3.485, 10.489, 20.168], [3.55, 3.841, 18.523], [8.732, 3.853, 22.023], [2.834, 4.634, 15.521], [4.63, 7.57, 17.868], [9.448, 0.824, 13.462], [7.112, 9.302, 18.158], [5.239, 1.127, 21.828], [8.731, 6.381, 21.823], [3.478, 8.774, 23.84], [7.03, 10.486, 20.15], [0.475, 9.363, 16.506], [1.816, 0.062, 18.222], [6.934, 3.899, 18.224], [1.731, 2.379, 23.414], [8.68, 6.535, 19.686], [5.23, 7.627, 23.412], [1.727, 2.884, 18.236], [8.767, 2.787, 18.119], [10.483, 4.965, 22.306], [3.482, 6.332, 23.781], [1.736, 6.376, 21.823], [10.479, 8.776, 23.836], [3.481, 10.212, 22.311], [0.086, 9.301, 18.59], [6.98, 6.335, 23.78], [6.981, 8.776, 23.838], [8.732, 1.133, 21.828], [1.746, 1.453, 19.759], [1.733, 3.846, 22.019], [1.879, 5.39, 18.109], [3.482, 3.526, 23.836], [3.482, 4.964, 22.306], [8.73, 7.631, 23.408], [5.233, 2.381, 23.41], [3.484, 1.084, 23.781], [8.692, 1.426, 19.719], [1.727, 1.126, 21.831], [10.384, 7.744, 19.879], [3.461, 7.753, 20.048], [6.981, 10.219, 22.313], [10.411, 3.926, 18.413], [8.807, 10.491, 18.266], [9.014, 8.14, 17.581], [8.732, 2.38, 23.415], [6.99, 7.735, 19.401], [0.068, 0.011, 20.197], [6.986, 1.086, 23.788], [5.304, 10.25, 18.311], [10.464, 2.506, 19.955], [1.742, 6.624, 19.744], [8.722, 5.326, 18.132], [6.956, 4.128, 16.198], [4.987, 6.017, 14.798], [2.336, 8.302, 13.311], [0.305, 4.43, 16.282], [4.839, 7.863, 15.783], [1.363, 3.095, 15.078], [10.136, 7.128, 15.51], [2.603, 7.287, 15.112], [5.205, 5.117, 18.228], [2.62, 2.408, 13.337], [7.029, 3.319, 14.379], [2.743, 1.919, 15.925], [2.058, 0.122, 15.915], [0.175, 1.399, 15.604], [0.894, 1.236, 12.29], [7.109, 10.045, 13.23], [5.167, 2.631, 18.081], [1.392, 6.241, 16.295], [8.207, 5.964, 15.863], [7.834, 4.792, 13.249]]}, "structure_after_r2SCAN": {"cell_angstrom": [10.5, 10.5, 29.0], "elements": "O O O O O O Si Si O Si Si O Si Si O O O Si O O O O O Si O Si O O O O O O Si O O Si Si Si O Si O O O O Si O O O Si O O Si Si Si O Si O O O Si O Si O O O Si O O O Si O O O Hf O Hf O O Hf O O O O O Hf Hf O O O O O O Hf O Hf O O O O Hf O O O O O O Hf Hf Hf Hf O O Hf O O O Hf Hf O O O Hf O O O Hf Hf Hf O Hf O O O Hf Hf O O Hf O O O O O Hf O O O Zr O Zr Zr O O O O Zr O Zr O Na O O Zr Na O", "tags": "010010110101110000001111100001100101110110010101000011100010001111111111211221122212122212112112111122211112121122222122212122222121121112112111111111111111111111111", "positions_angstrom": [[6.141, 8.973, 7.456], [9.21, 6.266, 11.446], [9.391, 1.949, 9.216], [10.166, 5.298, 6.41], [0.633, 7.71, 10.032], [6.963, 2.756, 8.568], [8.374, 3.218, 9.348], [9.917, 8.394, 16.009], [1.742, 6.793, 5.638], [4.477, 8.709, 10.592], [8.683, 5.002, 7.016], [8.796, 0.297, 11.184], [8.134, 5.056, 11.672], [4.105, 4.838, 14.243], [5.403, 3.307, 6.61], [3.148, 7.397, 7.814], [1.824, 9.548, 8.139], [3.17, 6.574, 6.41], [3.683, 3.306, 8.588], [4.172, 9.455, 9.205], [3.16, 8.472, 11.479], [3.119, 5.15, 12.972], [0.629, 7.748, 12.658], [3.646, 3.397, 10.262], [5.16, 7.315, 10.222], [0.199, 6.823, 6.16], [8.494, 9.266, 6.732], [4.538, 7.1, 5.681], [6.724, 8.22, 5.16], [4.444, 2.314, 11.236], [4.991, 3.434, 13.768], [7.877, 6.436, 6.794], [0.592, 8.653, 8.726], [4.276, 4.827, 10.672], [10.077, 9.801, 9.209], [9.03, 0.412, 9.626], [0.227, 6.869, 11.359], [9.439, 0.695, 15.029], [7.638, 0.006, 8.97], [5.638, 9.882, 12.998], [4.944, 0.806, 13.409], [3.407, 5.007, 6.661], [8.854, 4.558, 8.589], [1.208, 5.605, 11.314], [5.357, 8.448, 6.099], [8.472, 3.653, 10.896], [4.016, 9.436, 6.441], [8.21, 1.675, 15.312], [8.147, 7.855, 5.95], [7.968, 3.675, 6.33], [6.979, 1.038, 6.623], [7.304, 10.127, 7.443], [4.252, 2.153, 12.869], [5.434, 5.762, 10.067], [9.106, 9.602, 15.308], [4.506, 4.257, 7.577], [0.11, 7.644, 7.562], [5.345, 5.358, 8.49], [6.846, 8.428, 16.288], [3.329, 9.028, 7.889], [9.567, 7.525, 5.182], [6.842, 2.643, 6.958], [7.352, 2.003, 12.735], [2.107, 9.915, 13.974], [4.891, 8.704, 13.822], [8.184, 0.649, 12.615], [6.78, 5.508, 10.899], [0.813, 3.902, 13.351], [5.476, 9.669, 11.406], [1.814, 4.416, 12.193], [3.852, 9.298, 16.385], [2.165, 3.38, 10.939], [10.792, 3.32, 23.792], [3.794, 8.989, 18.468], [1.974, 7.678, 18.02], [10.79, 10.01, 22.266], [5.54, 8.892, 21.979], [7.288, 5.06, 20.076], [5.469, 6.352, 19.564], [5.54, 6.17, 21.78], [5.541, 3.64, 21.97], [7.288, 3.321, 23.789], [3.824, 2.298, 19.979], [9.04, 8.895, 21.973], [5.582, 1.089, 19.655], [7.29, 4.759, 22.26], [10.793, 6.126, 23.731], [10.788, 0.877, 23.743], [7.254, 2.311, 19.818], [2.039, 8.89, 21.974], [0.323, 5.009, 20.046], [3.761, 4.998, 20.102], [2.039, 7.418, 23.363], [3.777, 10.284, 20.122], [3.84, 3.638, 18.498], [9.041, 3.645, 21.977], [3.048, 4.515, 15.469], [4.925, 7.386, 17.789], [9.62, 0.715, 13.404], [7.401, 9.109, 18.099], [5.548, 0.919, 21.782], [9.04, 6.173, 21.777], [3.787, 8.566, 23.794], [7.332, 10.281, 20.104], [0.731, 9.222, 16.462], [2.105, -0.141, 18.177], [7.226, 3.706, 18.218], [2.04, 2.171, 23.368], [8.971, 6.333, 19.65], [5.54, 7.419, 23.366], [2.015, 2.677, 18.21], [9.058, 2.59, 18.092], [10.792, 4.757, 22.26], [3.791, 6.124, 23.735], [2.045, 6.168, 21.777], [10.788, 8.568, 23.79], [3.79, 10.004, 22.265], [0.361, 9.1, 18.529], [7.289, 6.127, 23.734], [7.29, 8.568, 23.792], [9.041, 0.925, 21.782], [2.037, 1.248, 19.722], [2.042, 3.638, 21.973], [2.235, 5.184, 18.08], [3.791, 3.318, 23.79], [3.791, 4.756, 22.26], [9.039, 7.423, 23.362], [5.542, 2.173, 23.364], [3.793, 0.876, 23.735], [8.984, 1.22, 19.682], [2.036, 0.918, 21.785], [10.667, 7.539, 19.804], [3.753, 7.556, 19.98], [7.29, 10.011, 22.267], [10.7, 3.721, 18.397], [9.097, 10.298, 18.221], [9.278, 7.964, 17.486], [9.041, 2.172, 23.369], [7.288, 7.523, 19.33], [0.373, -0.202, 20.147], [7.295, 0.878, 23.742], [5.59, 10.057, 18.282], [10.754, 2.298, 19.931], [2.048, 6.414, 19.698], [9.036, 5.126, 18.108], [7.22, 3.968, 16.189], [5.204, 5.897, 14.705], [2.468, 8.149, 13.305], [0.554, 4.304, 16.302], [5.118, 7.75, 15.699], [1.568, 2.972, 15.046], [10.478, 6.993, 15.439], [2.864, 7.161, 15.09], [5.49, 4.919, 18.199], [2.724, 2.284, 13.297], [7.149, 3.204, 14.369], [2.971, 1.798, 15.866], [2.311, -0.01, 15.903], [0.39, 1.274, 15.546], [1.141, 0.885, 12.313], [7.242, 9.958, 13.215], [5.469, 2.429, 18.049], [1.706, 6.124, 16.31], [8.896, 5.46, 15.741], [7.937, 4.713, 13.26]]}, "run_times": ["melt and quench of 2 cells with the learned potential PET-MAD, 64 runs (165 atoms): 2,110 to 6,546 s each on 4 vCPUs (AMD EPYC, Intel Xeon).", "r²SCAN relaxation, 128 runs (165 atoms): 109 to 1,124 s each on 16 vCPUs (AMD EPYC, Intel Xeon).", "HSE06 single point, 4 runs (165 atoms): 453 to 757 s each on 16 vCPUs (AMD EPYC)."]}